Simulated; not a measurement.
{"formula": "In4SnSe4", "space_group": "Pa-3", "property": "electric field gradients and quadrupole couplings", "method": {"name": "r²SCAN+rVV10", "program": "dft", "known_error": "In our tests on 74 crystals, 83 quadrupole couplings of various elements lay typically 10% from the measured ones, and within 25% four times in five, though small ones can be far off."}, "notes": ["The gradients are for atoms at rest. Vzz is the tensor's principal value of largest size. A coupling is the size of eQVzz/h, for the isotope's tabulated quadrupole moment Q (Stone, IAEA, INDC(NDS)-0833, 2021). A site's number counts its element's sites in the structure's order.", "Spin–orbit coupling is left out, which can move the gradients at and beside In and Sn. In our tests it moved some heavy elements' by next to nothing, and Bi's in Bi₂Se₃ by over half.", "The remaining notes are on the crystal's structure and ground state.", "The gap in r²SCAN+rVV10 is typically 20 to 30% too narrow, by our tests.", "With spin–orbit coupling a gap in r²SCAN+rVV10 is usually too narrow, so it needn't be nearer the real one than the gap without."], "caution": "Some of these results are doubtful; see the notes after them.", "structure": {"cell": {"a": 12.774}, "sites": [["In", "8c", 0.225, 0.225, 0.225], ["In", "24d", 0.0326, 0.5685, 0.7258], ["Sn", "8c", 0.0981, 0.0981, 0.0981], ["Se", "8c", 0.4254, 0.4254, 0.4254], ["Se", "24d", 0.072, 0.7352, 0.1733]], "relaxed_in": "r²SCAN+rVV10", "starting_structure": "a calculated one from the Materials Project"}, "values": {"sites": {"In1": {"Vzz_1e21_V_per_m2": -12.2, "asymmetry": 0.0, "Vzz_axis": "along ⟨111⟩ (towards a neighbouring Sn)", "isotope": "115In", "quadrupole_coupling_size_MHz": 227, "highest_NQR_line_MHz": 37.8}, "In2": {"Vzz_1e21_V_per_m2": -13.0, "asymmetry": 0.34, "Vzz_axis": "towards a neighbouring Sn", "isotope": "115In", "quadrupole_coupling_size_MHz": 243, "highest_NQR_line_MHz": 40.1}, "Sn": {"Vzz_1e21_V_per_m2": -0.021, "asymmetry": 0.0}, "Se1": {"Vzz_1e21_V_per_m2": -13.1, "asymmetry": 0.0}, "Se2": {"Vzz_1e21_V_per_m2": 7.93, "asymmetry": 0.86}}}, "ground_state": {"method": "r²SCAN+rVV10", "program": "dft", "energy_above_hull_meV_per_atom": 0, "magnetic_order": "none"}, "notes_on_the_results": {"notes": ["By Löwdin's projections, In1's p orbital along the axis of Vzz holds 0.62 electrons, and the two across it 0.47 each on average; In2's p orbital along the axis of Vzz holds 0.66 electrons, and the two across it 0.48 each on average. These counts move charge from anions to cations, so they compare only between sites with like neighbours, and to about 0.03 electron. In our tests an imbalance of under 0.2 electron followed the gradient poorly.", "Where the asymmetry is near 1, Vzz's sign and axis say little.", "The remaining notes are on the crystal's structure and ground state.", "The ground state's band edges weren't searched for again with spin–orbit coupling, so its gap with that may be too wide."]}, "run_times": {"this_property": ["r²SCAN+rVV10 single point with electric field gradients (72 atoms, 3×3×3 k-mesh): 35 s on 16 vCPUs (AMD EPYC).", "r²SCAN+rVV10 single point (72 atoms, 3×3×3 k-mesh): 63 s on 16 vCPUs (AMD EPYC).", "Together these used 26 vCPU-minutes."]}}